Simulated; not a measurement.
{"formula": "GeVO4", "space_group": "I-4", "property": "Bader charges", "method": {"name": "r²SCAN+U (U = 1 eV on V), with Bader's analysis of the density", "program": "our DFT code", "known_error": "In our tests on over 100 crystals, our DFT code's and VASP's mean charges of an element differed by 0.01 e in the median, and by about 0.3 e at most, in perchlorates, where our DFT code's match a calculation with all the electrons."}, "notes": ["A Bader charge is not an oxidation state: in a salt it's usually smaller, and in an alloy it also counts how the atoms share the space.", "Our own script averages the atoms' charges, and gives any maximum of the density on a bond between two like atoms of a non-metal or metalloid to those atoms.", "The remaining notes are on the crystal's structure and ground state.", "r²SCAN+U can choose the wrong magnetic order, or give one to a crystal that really has none.", "A U can give moments to a compound with one d electron that really has none, as it does the metal SrVO₃, and VO₂, whose ions really pair."], "caution": "The crystal's structure or ground state is in some doubt; see the notes after the results.", "structure": {"cell": {"a": 5.123, "c": 8.148}, "sites": [["Ge", "2a", 0, 0, 0], ["V", "2c", 0, 0.5, 0.25], ["O", "8g", 0.1291, 0.2517, 0.1201]], "relaxed_in": "r²SCAN+U (U = 1 eV on V)", "starting_structure": "a calculated one from the Alexandria database"}, "values": {"mean_charges_e": {"Ge": 2.51, "V": 2.2, "O": -1.18}, "mean_basin_volumes_Å3": {"Ge": 8.3, "V": 8.6, "O": 19.4}}, "ground_state": {"method": "r²SCAN+U", "program": "our DFT code", "energy_above_hull_meV_per_atom": 154, "magnetic_order": "ferromagnetic", "kind_of_order_is_decided_in_this_method": false}, "notes_on_the_results": {"notes": ["The basins leave out 11% of the cell, where the density is under 0.001 electrons per bohr³.", "The remaining notes are on the crystal's structure and ground state.", "Another structure of this formula, one built by analogy in space group Cmmm, lies 148 meV per atom below the crystal.", "The magnetic order is undecided, since the lowest states are too close to rank with confidence.", "The gap depends on the order: in r²SCAN+U and on the same k-points, another state, with opposed spins and no net moment, has a gap that is 0.16 eV wider."]}, "run_times": {"this_property": ["Our DFT code, r²SCAN+U single point with Bader charges (6 atoms, 432 k-points, spin-polarised): 29 s on 4 vCPUs (AMD EPYC)."]}}